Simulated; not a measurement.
{"formula": "HfCrB4", "space_group": "Pbam", "property": "magnetic ground state among collinear orders", "method": {"name": "r²SCAN", "program": "dft", "known_error": "On metals of V to Ni other than oxides and halides in our tests, it told rightly whether a magnet has a net moment or is an antiferromagnet in 82 of 96, made strong magnets' net moments 14% too large on average, and gave moments to 13 of 22 that have no magnetic order. Its competing phases and elements may have used any of our builds. Put on one zero, their energies agreed within 0.13 meV per atom in nine of ten, but about one magnetic run in fifty ended in another state."}, "notes": ["The moments are spins alone, and a site's is that within a sphere whose radius is about 0.4 of its atom's shortest bond.", "The values with spin–orbit coupling rest on a further run, with no atom moved and the spins started along c. All the others leave it out.", "The polarisation is averaged over about 0.1 eV.", "Moments that are too large can reverse the polarisation's sign, as they do in iron.", "r²SCAN puts the magnetic metals Cr, Fe and Co too low in energy beside many of their compounds, so one that has been made can seem unstable, most of all where that element is among its competing phases.", "In our tests r²SCAN made most magnetic metals' net moments too large, a few by over half. A weak moment can be several times too large, and even a large one may not be real."], "caution": "Some of these results are doubtful; see the notes after them.", "values": {"magnetic_order": "ferromagnetic", "kind_of_order_is_decided_in_this_method": false, "net_moment_μB_per_formula_unit": 1.24, "magnetisation_T": 0.27, "site_moments_μB": {"Hf": -0.03, "Cr": 1.16}, "spin_polarisation_at_fermi_level_percent": 24, "with_spin_orbit": {"sizes_of_spin_moments_μB": {"Cr": 1.16}, "net_spin_moment_μB_per_formula_unit": 1.23}, "without_it_on_the_same_k_points": {"sizes_of_spin_moments_μB": {"Cr": 1.16}, "net_spin_moment_μB_per_formula_unit": 1.23}, "list_of_orders": [{"order": "parallel spins", "energy_meV_per_magnetic_atom": 0}, {"order": "spins opposed in half of the Cr–Cr pairs at 2.50 Å and half at 4.66 Å", "energy_meV_per_magnetic_atom": 1.0}, {"order": "spins opposed in none of the Cr–Cr pairs at 2.50 Å and all at 4.66 Å", "energy_meV_per_magnetic_atom": 4.1}, {"order": "spins opposed in all of the Cr–Cr pairs at 2.50 Å and all at 4.66 Å", "energy_meV_per_magnetic_atom": 5.3}]}, "structure": {"cell": {"a": 5.801, "b": 11.215, "c": 3.278}, "sites": [["Hf", "4g", 0.128, 0.1496, 0], ["Cr", "4g", 0.1324, 0.4123, 0], ["B", "4h", 0.0235, 0.6941, 0.5], ["B", "4h", 0.1157, 0.548, 0.5], ["B", "4h", 0.1325, 0.968, 0.5], ["B", "4h", 0.2086, 0.813, 0.5]], "relaxed_in": "r²SCAN", "starting_structure": "a calculated one from the Alexandria database"}, "ground_state": {"method": "r²SCAN", "program": "dft", "energy_above_hull_meV_per_atom": 24}, "notes_on_the_results": {"notes": ["By their coarse meshes of k-points, the list's energies can be several meV off.", "The magnetic order is undecided, since the lowest states are too close to rank with confidence. One of them has a net moment of 0.8 μB per formula unit, and the values are for another.", "This is the lowest state found from 21 collinear starts. The list's distances and energies, per Cr, are from rougher runs with fewer k-points, on the structure relaxed from parallel spins. With the two compared states relaxed and with the full k-points, the best other state lies 0.9 meV per Cr higher. The list leaves out further states, from +9.9 up."]}}